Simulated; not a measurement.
{"formula": "NdCd", "space_group": "Pm-3m", "property": "magnetic moments under pressure", "method": {"name": "r²SCAN, from cells of slightly less and more volume with the shape and atoms relaxed, at 0 K", "program": "our DFT code", "known_error": "In our tests of r²SCAN on three strongly magnetic metals, the net moment's fall with pressure was within 12% of the measured one in two of them, but three times too small in YFe₂, and in 29 crystals whose d ln m/d ln V was 1 or more, another meta-GGA found no magnetic order in half, and typically differed by a factor of two in the rest; none of those tests used our PAW files with 4f in the core."}, "notes": ["The remaining notes are on the crystal's structure and ground state.", "Nd is calculated as trivalent, with its 4f electrons held in the core, so their moment and levels are left out. Its PAW file is pslibrary's, regenerated with an added f projector that was set by agreement with VASP."], "caution": "The crystal's structure or ground state is in some doubt; see the notes after the results.", "structure": {"cell": {"a": 3.841}, "sites": [["Nd", "1a", 0, 0, 0], ["Cd", "1b", 0.5, 0.5, 0.5]], "relaxed_in": "r²SCAN", "starting_structure": "a calculated one from the Materials Project"}, "values": {"log_moment_slope_with_log_volume": 0.41, "hydrostatic_bulk_modulus_GPa": 52.1}, "ground_state": {"method": "r²SCAN", "program": "our DFT code", "energy_above_hull_meV_per_atom": 0, "magnetic_order_without_4f_moments": "ferromagnetic"}, "notes_on_the_results": {"notes": ["With 2% less and more volume (steps of 0.02 in ln V), and the shape and atoms relaxed, in the same magnetic order, the pressure changes by +1.09 and −1.00 GPa, which is a bulk modulus of 52.1 GPa.", "The integral of the spin density's size, which is 0.26 μB per atom, changes by −0.72% when squeezed and by +0.90% when stretched, so d ln m/d ln V is 0.41. The net moment changes by −0.004 and +0.005 μB per formula unit.", "The remaining notes are on the crystal's structure and ground state.", "An estimate puts this formula's other structure higher. It rests on a stored DFT result in VASP's r²SCAN, shifted by a fit to the scale of our DFT code's r²SCAN. Only the shift depends on a structure that a learned potential relaxed.", "DFT often gives a metal weak moments, outside its 4f shells, that the real one lacks, so this one's may not be real."]}, "run_times": {"this_property": ["Our DFT code, r²SCAN relaxation in a fixed cell, 3 runs (2 atoms, 3,456 k-points, spin-polarised, 1 step): 14 to 20 s each on 4 vCPUs (AMD EPYC), summing to 50 s."]}}